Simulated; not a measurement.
{"formula": "ScPd4Zn5", "space_group": "P4/mmm", "property": "orbital make-up of the electronic states", "method": {"name": "r²SCAN, with Löwdin's projections of the states", "program": "our DFT code", "known_error": "In our tests on 61 crystals, our DFT code and VASP agreed within 0.05 eV on a centre and 1 point on a share nine times in ten, but another choice of orbitals often changes a share by 10 to 60% of itself, and typically moves a centre by 0.1 eV, or by 0.3 for an early metal's d and 0.7 for a metal's p."}, "notes": ["Our DFT code projects the states on free atoms' orbitals, made orthogonal by Löwdin's method, and our own script averages over energy, so counts and shares are approximate.", "A shell's centre is the mean energy of the middle 80% of its filled states, over all its element's atoms, and its marks are the means around their 10% and 90% points. Its count includes its share of the bonds, so a formally empty shell has one too.", "In our tests against measurement (in arXiv:1505.05245 and arXiv:2007.11150), r²SCAN put the d states of Zn and Cd 1.6 to 3.2 eV too high.", "Energies are from the Fermi level, and states are counted down to −12 eV, or −17 for Sc 3d and Zn 3d. A shell may have gaps between its marks, so its centre is a mean and needn't be a level. Weight in a distant band can pull a mark far out, and the centre too.", "Densities of states are of both spins, and are converged to about 5%, except beside narrow peaks and in dips. Those at the Fermi level are averaged over about 0.1 eV, so beside a steep edge they take in its tail.", "The d shell of Sc is wide enough to take in part of the neighbours' states, so its weight in the filled states and at the Fermi level can be too high."], "caution": "Some of these results are doubtful; see the notes after them.", "values": {"filled_shells": {"Sc 3d": {"electrons_per_atom": 2.2, "centre_eV": -1.57, "lower_mark_eV": -5.0, "upper_mark_eV": -0.1}, "Pd 4d": {"electrons_per_atom": 9.6, "centre_eV": -3.25, "lower_mark_eV": -5.4, "upper_mark_eV": -1.9}, "Zn 3d": {"electrons_per_atom": 10.0, "centre_eV": -7.43, "lower_mark_eV": -7.8, "upper_mark_eV": -6.8}}, "states_at_the_fermi_level_per_eV_per_atom": 0.43, "mean_states_per_eV_per_atom_in_ranges_from_the_fermi_level": {"−1.5 to 0 eV": 0.35, "−0.3 to 0 eV": 0.42, "0 to 0.3 eV": 0.38, "0 to 1.5 eV": 0.39}, "shares_at_the_fermi_level_percent": {"Sc 3d": 36, "Pd 4d": 17, "Zn 3d": 1, "the rest": 46}, "states_at_the_fermi_level_per_eV_per_atom_of_its_element": {"Sc 3d": 1.52, "Pd 4d": 0.18, "Zn 3d": 0.009}}, "structure": {"cell": {"a": 3.12, "c": 15.161}, "sites": [["Sc", "1a", 0, 0, 0], ["Pd", "2g", 0, 0, 0.2129], ["Pd", "2g", 0, 0, 0.4045], ["Zn", "1d", 0.5, 0.5, 0.5], ["Zn", "2h", 0.5, 0.5, 0.1215], ["Zn", "2h", 0.5, 0.5, 0.3085]], "relaxed_in": "r²SCAN", "starting_structure": "a calculated one from the Alexandria database"}, "ground_state": {"method": "r²SCAN", "program": "our DFT code", "energy_above_hull_meV_per_atom": 59, "magnetic_order": "antiferromagnetic", "kind_of_order_is_decided_in_this_method": false}, "notes_on_the_results": {"notes": ["Within 1.5 eV of the Fermi level the density of states, per eV and atom and averaged over about 0.1 eV, is highest (0.49) at +0.65 eV. Within 1.5 eV of the Fermi level it is lowest (0.27) at −1.30 eV.", "The rest of the states lies in shells that aren't named, such as most elements' outer s, or in no orbital, as between the atoms. At the Fermi level it is so large that the named shells are a poor description. Most metals' empty p shells aren't projected on, so their neighbours' counts and shares take in part of that weight.", "The remaining notes are on the crystal's structure and ground state.", "The magnetic order is undecided, since the lowest states are too close to rank with confidence. Only some starts reach its moments, and DFT often gives such a metal moments that the real one lacks, so this one's may not be real."]}, "run_times": {"this_property": ["Our DFT code, r²SCAN single point with density of states (20 atoms, 363 k-points, 1,323-point k-mesh for the density of states, spin-polarised): 1.9 min on 16 vCPUs (AMD EPYC)."]}}